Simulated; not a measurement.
{"formula": "Y3MgC4", "space_group": "Immm", "property": "Bader charges", "method": {"name": "r²SCAN, with Bader's analysis of the density", "program": "our DFT code", "known_error": "In our tests on over 100 crystals, our DFT code's and VASP's mean charges of an element differed by 0.01 e in the median, and by about 0.3 e at most, in perchlorates, where our DFT code's match a calculation with all the electrons."}, "notes": ["Sites are numbered by element in the order of the structure's list, and are given only where an element's atoms differ by 0.05 e or more.", "A Bader charge is not an oxidation state: in a salt it's usually smaller, and in an alloy it also counts how the atoms share the space.", "Our own script averages the atoms' charges, and gives any maximum of the density on a bond between two like atoms of a non-metal or metalloid to those atoms.", "Electrons between the atoms, as in an electride, count as an atom's unless the density has a maximum there."], "values": {"mean_charges_e": {"Y": 1.62, "Mg": 1.52, "C": -1.47}, "charges_of_unlike_sites_e": {"Y1": 1.5, "Y2": 1.68}, "mean_basin_volumes_Å3": {"Y": 15.1, "Mg": 5.9, "C": 15.8}, "electrons_outside_the_atoms_per_formula_unit": 0.51}, "structure": {"cell": {"a": 3.713, "b": 4.789, "c": 13.271}, "sites": [["Y", "2a", 0, 0, 0], ["Y", "4j", 0.5, 0, 0.3136], ["Mg", "2c", 0.5, 0.5, 0], ["C", "8l", 0, 0.352, 0.3697]], "relaxed_in": "r²SCAN", "starting_structure": "a calculated one from the Alexandria database"}, "ground_state": {"method": "r²SCAN", "program": "our DFT code", "energy_above_hull_meV_per_atom": 75, "magnetic_order": "none"}, "notes_on_the_results": {"notes": ["The density has maxima away from the nuclei, whose 0.51 electrons per formula unit belong to no atom.", "The basins leave out 3% of the cell, where the density is under 0.001 electrons per bohr³ or belongs to no atom."]}, "run_times": {"this_property": ["Our DFT code, r²SCAN single point with Bader charges (8 atoms, 784 k-points): 18 s on 4 vCPUs (AMD EPYC)."]}}